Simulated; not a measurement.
{"formula": "C4H14N3O12S2Tb", "space_group": "P-1", "property": "orbital make-up of the electronic states", "method": {"name": "r²SCAN+rVV10, with Löwdin's projections of the states", "program": "our DFT code", "known_error": "In our tests on 61 crystals, our DFT code and VASP agreed within 0.05 eV on a centre and 1 point on a share nine times in ten, but another choice of orbitals often changes a share by 10 to 60% of itself, and typically moves a centre by 0.1 eV, or by 0.3 for an early metal's d and 0.7 for a metal's p."}, "notes": ["Our DFT code projects the states on free atoms' orbitals, made orthogonal by Löwdin's method, and our own script averages over energy, so counts and shares are approximate.", "A shell's centre is the mean energy of the middle 80% of its filled states, over all its element's atoms, and its marks are the means around their 10% and 90% points. Its count includes its share of the bonds, so a formally empty shell has one too.", "What a shell has below the lowest energy that is counted, as in the 2s bands of N, O and F, is left out, so its count can be short.", "Energies are from the valence-band top, and states are counted down to −12 eV. A shell may have gaps between its marks, so its centre is a mean and needn't be a level. Weight in a distant band can pull a mark far out, and the centre too.", "The shares of the highest filled and the lowest empty state are means over any states that are degenerate with them. Those within 0.3 eV can differ, since a flatter band nearby can outweigh that state.", "The rest of the states lies in shells that aren't named, such as most elements' outer s, or in no orbital, as between the atoms. Most metals' empty p shells aren't projected on, so their neighbours' counts and shares take in part of that weight.", "The d shell of Tb is wide enough to take in part of the neighbours' states, so its weight in the filled states can be too high.", "The remaining notes are on the crystal's structure and ground state.", "Tb is calculated as trivalent, with its 4f electrons held in the core, so their moment and levels are left out. Its PAW file is pslibrary's, regenerated with an added f projector that was set by agreement with VASP.", "Tb's filled 4f level can really lie above the anions' bands, and narrow the gap greatly.", "The gap in r²SCAN+rVV10 is usually too narrow, unless a real 4f level lies inside it."], "caution": "The crystal's structure or ground state is in some doubt; see the notes after the results.", "values": {"filled_shells": {"N 2p": {"electrons_per_atom": 1.8, "centre_eV": -8.17, "lower_mark_eV": -8.6, "upper_mark_eV": -7.5}, "H 1s": {"electrons_per_atom": 0.6, "centre_eV": -5.13, "lower_mark_eV": -9.0, "upper_mark_eV": -3.2}, "Tb 5d": {"electrons_per_atom": 1.2, "centre_eV": -4.28, "lower_mark_eV": -8.8, "upper_mark_eV": -1.1}, "C 2p": {"electrons_per_atom": 3.4, "centre_eV": -4.72, "lower_mark_eV": -6.6, "upper_mark_eV": -2.5}, "O 2p": {"electrons_per_atom": 4.6, "centre_eV": -3.5, "lower_mark_eV": -8.4, "upper_mark_eV": -1.0}, "S 3p": {"electrons_per_atom": 2.7, "centre_eV": -4.21, "lower_mark_eV": -6.1, "upper_mark_eV": -0.2}}, "shares_within_0.3_eV_of_the_valence_band_top_percent": {"O 2p": 49, "S 3p": 28, "C 2p": 9, "H 1s": 4, "Tb 5d": 1, "the rest": 10}, "shares_within_0.3_eV_of_the_conduction_band_bottom_percent": {"O 2p": 55, "N 2p": 38, "Tb 5d": 2, "H 1s": 1, "the rest": 4}, "shares_of_the_highest_filled_state_percent": {"O 2p": 45, "S 3p": 30, "C 2p": 10, "H 1s": 4, "Tb 5d": 1, "the rest": 11}, "shares_of_the_lowest_empty_state_percent": {"O 2p": 55, "N 2p": 38, "Tb 5d": 1, "H 1s": 1, "the rest": 4}}, "structure": {"cell": {"a": 7.885, "b": 7.799, "c": 13.814, "alpha": 74.25, "beta": 84.42, "gamma": 66.16}, "sites": [["N", "2i", 0.0216, 0.0763, 0.1089], ["N", "2i", 0.1141, 0.7931, 0.5963], ["N", "2i", 0.3681, 0.355, 0.869], ["H", "2i", 0.012, 0.6745, 0.1047], ["H", "2i", 0.0658, 0.3118, 0.7112], ["H", "2i", 0.0665, 0.4333, 0.3404], ["H", "2i", 0.1101, 0.4154, 0.157], ["H", "2i", 0.103, 0.6121, 0.3853], ["H", "2i", 0.2365, 0.5322, 0.068], ["H", "2i", 0.2294, 0.2685, 0.5], ["H", "2i", 0.2857, 0.8219, 0.3906], ["H", "2i", 0.3075, -0.0311, 0.2703], ["H", "2i", 0.2786, 0.4022, 0.5735], ["H", "2i", 0.3983, 0.9438, 0.9078], ["H", "2i", 0.4247, 0.3333, 0.47], ["H", "2i", 0.4732, 0.7221, 0.3091], ["H", "2i", 0.4672, 0.7285, 0.9717], ["Tb", "2i", 0.2958, 0.7589, 0.7764], ["C", "2i", 0.0669, 0.5783, 0.3206], ["C", "2i", 0.1384, 0.5459, 0.1294], ["C", "2i", 0.3372, 0.2936, 0.5304], ["C", "2i", 0.3832, 0.8508, 0.3334], ["O", "2i", 0.0473, 0.0286, 0.8268], ["O", "2i", 0.0248, 0.8321, 0.6744], ["O", "2i", 0.055, 0.7425, 0.8967], ["O", "2i", 0.0387, 0.7921, 0.5232], ["O", "2i", 0.1514, 0.0084, 0.0566], ["O", "2i", 0.2852, 0.4451, 0.7849], ["O", "2i", 0.2871, 0.7517, 0.599], ["O", "2i", 0.3413, 0.0328, 0.6952], ["O", "2i", 0.3944, 0.1871, 0.9096], ["O", "2i", 0.4233, 0.813, 0.9051], ["O", "2i", 0.4027, 0.3851, 0.2688], ["O", "2i", 0.4246, 0.4513, 0.9103], ["S", "2i", 0.241, 0.5803, 0.2281], ["S", "2i", 0.476, 0.068, 0.6124]], "relaxed_in": "r²SCAN+rVV10", "starting_structure": "a measured one from the Crystallography Open Database"}, "ground_state": {"method": "r²SCAN+rVV10", "program": "our DFT code", "energy_above_hull_meV_per_atom": 503, "magnetic_order_without_4f_moments": "none"}, "notes_on_the_results": {"notes": ["The remaining notes are on the crystal's structure and ground state.", "The crystal's relaxation moved far from the starting structure."]}, "run_times": {"this_property": ["Our DFT code, r²SCAN+rVV10 single point with density of states (72 atoms, 48 k-points, 320-point k-mesh for the density of states): 6.4 min on 16 vCPUs (Intel Xeon)."]}}